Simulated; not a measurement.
{"formula": "Zr2Co2Ga", "space_group": "Immm", "property": "magnetocrystalline anisotropy and orbital moments", "method": {"name": "r²SCAN with spin–orbit coupling, in the projected form, by second variation, summed by tetrahedra", "program": "dft", "known_error": "On 20 ferromagnetic metals in our tests, given their measured structures and orders, it had the measured easy direction for 16 and the anisotropy constant within a factor of two for 10, but another order can reverse its sign. r²SCAN has no unique form for spins that can tilt. On 60 random magnets with small cells, in the DFT code but with smearing, older PAW data and coarser k-meshes, the spin–orbit part in its multicollinear form, which we trust less, differed from the projected form's by a median of 21%, and had the other sign for 6. In the projected form, second variation came within 10% of self-consistent runs for 56 of the 58 of those that had both."}, "notes": ["The anisotropy field is 2K/M, the magnetic hardness is √(K/μ₀M²), and the bound on the energy product is for a coercivity as large as that field.", "The anisotropy is for 0 K, and includes the dipolar energy. We haven't tested the orbital moments against measurements.", "The remaining notes are on the crystal's structure and ground state.", "r²SCAN puts the magnetic metals Cr, Fe and Co too low in energy beside many of their compounds, so one that has been made can seem unstable, most of all where that element is among its competing phases.", "r²SCAN can give a metal moments that are too large, or that the real one lacks, and can choose the wrong order."], "caution": "The crystal's structure or ground state is in some doubt; see the notes after the results.", "values": {"anisotropy_constant_MJ_per_m3": 0.43, "anisotropy_energy_meV_per_magnetic_atom": 0.11, "easy_axis": "b", "hard_axis": "c", "direction_is_clear_of_the_k_point_error": true, "anisotropy_field_T": 4.7, "magnetic_hardness_parameter": 3.19, "bound_on_the_energy_product_kJ_per_m3": 11, "spin_magnetisation_T": 0.23, "orbital_moments_μB": {"spins along b": {"Zr": -0.012, "Co": 0.055}, "spins along a": {"Zr": -0.01, "Co": 0.047}}}, "structure": {"cell": {"a": 4.052, "b": 5.136, "c": 7.68}, "sites": [["Zr", "4i", 0, 0, 0.2919], ["Co", "4g", 0, 0.2823, 0], ["Ga", "2b", 0, 0.5, 0.5]], "relaxed_in": "r²SCAN", "starting_structure": "a calculated one from the Alexandria database"}, "ground_state": {"method": "r²SCAN", "program": "dft", "energy_above_hull_meV_per_atom": 52, "magnetic_order": "ferromagnetic"}, "notes_on_the_results": {"notes": ["Spin–orbit coupling is added to the collinear state by second variation. In r²SCAN the spin moments within atomic spheres are Zr −0.11, Co 1.04 μB.", "The easiest direction is b. Spins along a cost 0.107 meV per magnetic atom more, and along c, the hardest, 0.153. The barrier between the first two is K = 0.43 MJ/m³, to within about 0.02 from the k-points and how they are summed.", "In meV per magnetic atom, the energy along a less that along b is made of +0.096 from spin–orbit coupling in second variation with smearing, +0.003 from removing the smearing and +0.007 from the dipolar fields between the atoms (without a sample's shape). Half the change in each element's spin–orbit energy is Zr +0.030, Co +0.039, Ga +0.026. That splits what two elements cause together equally between them, and would add up to the first part if second order were exact.", "Orbital moments are means over a site's atoms, projected on orthogonalised (Löwdin) atomic orbitals, in second variation, and positive where parallel to the atom's spin.", "The dipolar part is summed over the spin density of the run without spin–orbit coupling. It leaves out each atom's field on itself, taking an atom to be all the points that lie nearest to it.", "In its projected form, r²SCAN sees the spin density only along the direction that is being tested, so a tilt of the spins away from that direction has no exchange field.", "The finest k-mesh has 4,800 points. The directions' energies are summed on it by tetrahedra, which have no smearing but converge more slowly with the k-mesh. The density, the spin and orbital moments and the elements' shares have a Gaussian smearing of 0.1 eV. The PAW data and the cutoff, of 561 eV, are the defaults of the DFT code.", "The remaining notes are on the crystal's structure and ground state.", "Learned potentials relaxed some other structures of this formula and put them higher, and DFT didn't calculate them, so one may still be lower."]}, "run_times": {"this_property": ["r²SCAN single point (5 atoms, 600 k-points, spin-polarised): 18 s on 4 vCPUs (Intel Xeon).", "NumPy and SciPy, dipolar sum over the spin density: 2 s on 4 vCPUs (Intel Xeon).", "r²SCAN single point with force-theorem magnetic anisotropy, continued from the converged state (5 atoms, 600 k-points, 4,800-point k-mesh for the non-self-consistent bands, spin-polarised): 1.9 min on 4 vCPUs (Intel Xeon).", "Together these used 9.0 vCPU-minutes."]}}